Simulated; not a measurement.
{"formula": "HgZnSe2", "space_group": "Cm", "property": "second-order optical susceptibility", "method": {"name": "r²SCAN perturbation theory to third order, for the electrons at low frequency with the ions held, on the structure from r²SCAN+rVV10", "program": "The DFT code, with our own scripts for the figures over directions", "known_error": "The error of these figures isn't known, since our tests against measurement counted no such run."}, "notes": ["The response has local fields but no excitons, and keeps r²SCAN's own gap, which is about 0.4 eV on its k-mesh, though a mesh can miss the band edges.", "The values leave out spin–orbit coupling."], "caution": "Some of these results are doubtful; see the notes after them.", "values": {"powder_d_pm_per_V": null, "largest_d_with_pump_and_harmonic_polarised_alike_pm_per_V": null}, "structure": {"cell": {"a": 13.765, "b": 4.132, "c": 7.256, "beta": 99.46}, "sites": [["Hg", "2a", 0, 0, 0], ["Hg", "2a", 0.2434, 0, 0.7274], ["Zn", "2a", 0.4919, 0, 0.4795], ["Zn", "2a", 0.7481, 0, 0.2386], ["Se", "2a", 0.1958, 0, 0.0671], ["Se", "2a", 0.4384, 0, 0.7828], ["Se", "2a", 0.6714, 0, 0.5196], ["Se", "2a", 0.9282, 0, 0.3168]], "relaxed_in": "r²SCAN+rVV10", "starting_structure": "a calculated one from the Alexandria database"}, "ground_state": {"method": "r²SCAN+rVV10", "program": "dft", "energy_above_hull_meV_per_atom": 23, "magnetic_order": "none"}, "notes_on_the_results": {"notes": ["This run failed a check, so its figures are only in these notes, as calculated, and aren't given as values. In r²SCAN+rVV10 the least direct gap is only 0.36 eV, under our limit of 0.7 eV, below which a response of third order depends strongly on the gap, and may not be converged.", "d = χ⁽²⁾/2 in pm/V, with x along a, y along b and z normal to both: d₁₁ = +99.5, d₃₂ = −74.5, d₁₃ = −72.8, d₃₃ = +69.1, d₁₂ = −61.1, d₃₁ = +52.0, and symmetry gives the rest.", "Kurtz and Perry's root mean square over orientations, as for a powder, is 90.1 pm/V. With the pump and its harmonic polarised alike, d reaches 148 pm/V, at θ = 30° from z and φ = 180° from x.", "The electrons' refractive index at low frequency is 2.970 for light polarised at θ = 65° from z and φ = 0° from x; 3.033 at θ = 25° from z and φ = 180° from x; 3.040 along b (x lies along a, and z is normal to a and b). Miller's ratio, the powder's d over the cube of the mean susceptibility of 8.09, is 0.170 pm/V. The run bounds its own numerical error at 0.11 pm/V in an entry of d.", "The remaining notes are on the crystal's structure and ground state.", "Another structure of this formula, one from Alexandria in space group I-42d, lies 6 meV per atom below the crystal.", "In r²SCAN+rVV10, a gap as narrow as this crystal's is often half the real one, or less."]}, "run_times": {"this_property": ["r²SCAN DFPT Raman tensors and χ⁽²⁾ with their ground state (8 atoms, 48 k-points, 288-point k-mesh for the density and further k-points of its own for the field's response): 21 min on 16 vCPUs (AMD EPYC)."]}}